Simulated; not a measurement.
{"formula": "AgGaP2S6", "space_group": "C2", "property": "Raman spectrum", "method": {"name": "harmonic modes at Γ, from force constants by displacements in r²SCAN+rVV10, and Born charges and Raman tensors by perturbation theory in r²SCAN, with Placzek's formula for a powder's areas at 532 nm and 300 K, off resonance", "program": "The DFT code, with our own scripts for the modes, their symmetries and their areas", "known_error": "In our tests on 40 insulators, half of 110 measured Raman lines were met within 1.4%, and nine in ten within 7%; the line of largest area was the one that is measured strongest in 8 of 10 crystals (whose spectra we took from memory), and no efficiency was set against a measured one."}, "notes": ["Strongest means of largest area. Widths aren't calculated, and a narrow line may stand taller.", "Only a few kinds of bond are examined in naming a mode's motion, so it may also stretch others.", "Stability away from Γ wasn't calculated.", "The remaining notes are on the crystal's structure and ground state.", "r²SCAN+rVV10 puts Cu's and Ag's filled d levels too high, so such a compound's gap is typically 0.6 to 1.1 eV too narrow, and can close."], "caution": "Some of these results are doubtful; see the notes after them.", "structure": {"cell": {"a": 6.043, "b": 10.476, "c": 6.781, "beta": 106.72}, "sites": [["Ag", "2a", 0, 0, 0], ["Ga", "2a", 0, 0.6658, 0], ["P", "4c", 0.0554, 0.3333, 0.1706], ["S", "4c", 0.2174, 0.5035, 0.2537], ["S", "4c", 0.2316, 0.6796, 0.7493], ["S", "4c", 0.2431, 0.3163, 0.7492]], "relaxed_in": "r²SCAN+rVV10", "starting_structure": "a calculated one, made by putting other elements into a structure from the Materials Project or the Crystallography Open Database and relaxing it with the learned potential PET-OMat"}, "values": {"lines_allowed_by_symmetry": 27, "strongest_line_cm-1": 373, "strongest_line_percent_of_area": 28, "strongest_line_efficiency_1e-9_per_cm_per_sr": 1600, "total_efficiency_1e-9_per_cm_per_sr": 5900, "lines": [{"frequency_cm-1": 36, "symmetry": "B", "area_percent_of_strongest": null, "kinetic_energy_and_motion": "Ag 66%, Ga 16%, S 15%"}, {"frequency_cm-1": 65, "symmetry": "B", "area_percent_of_strongest": 1, "kinetic_energy_and_motion": "Ag 59%, S 27%"}, {"frequency_cm-1": 67, "symmetry": "A", "area_percent_of_strongest": 1, "kinetic_energy_and_motion": "Ag 59%, S 26%"}, {"frequency_cm-1": 97, "symmetry": "B", "area_percent_of_strongest": 6, "kinetic_energy_and_motion": "S 73%; turns P₂S₆ groups"}, {"frequency_cm-1": 97, "symmetry": "A", "area_percent_of_strongest": 6, "kinetic_energy_and_motion": "S 74%; turns P₂S₆ groups"}, {"frequency_cm-1": 133, "symmetry": "B", "area_percent_of_strongest": "<1", "kinetic_energy_and_motion": "Ga 40%, P 32%, S 22%"}, {"frequency_cm-1": 138, "symmetry": "B", "area_percent_of_strongest": 2, "kinetic_energy_and_motion": "Ga 64%, S 33%; stretches Ga–S"}, {"frequency_cm-1": 139, "symmetry": "A", "area_percent_of_strongest": 2, "kinetic_energy_and_motion": "Ga 65%, S 32%; stretches Ga–S"}, {"frequency_cm-1": 180, "symmetry": "B", "area_percent_of_strongest": "<1", "kinetic_energy_and_motion": "S 81%; turns P₂S₆ groups"}, {"frequency_cm-1": 180, "symmetry": "B", "area_percent_of_strongest": 3, "kinetic_energy_and_motion": "S 88%; bends P₂S₆ groups"}, {"frequency_cm-1": 183, "symmetry": "A", "area_percent_of_strongest": 10, "kinetic_energy_and_motion": "S 91%; bends P₂S₆ groups"}, {"frequency_cm-1": 194, "symmetry": "A", "area_percent_of_strongest": 40, "kinetic_energy_and_motion": "S 99%; bends P₂S₆ groups"}, {"frequency_cm-1": 218, "symmetry": "B", "area_percent_of_strongest": 6, "kinetic_energy_and_motion": "S 87%; bends P₂S₆ groups"}, {"frequency_cm-1": 220, "symmetry": "A", "area_percent_of_strongest": 7, "kinetic_energy_and_motion": "S 87%; bends P₂S₆ groups"}, {"frequency_cm-1": 256, "symmetry": "B", "area_percent_of_strongest": 14, "kinetic_energy_and_motion": "S 85%; bends P₂S₆ groups"}, {"frequency_cm-1": 258, "symmetry": "A", "area_percent_of_strongest": 30, "kinetic_energy_and_motion": "S 90%; bends P₂S₆ groups"}, {"frequency_cm-1": 260, "symmetry": "A", "area_percent_of_strongest": 51, "kinetic_energy_and_motion": "S 92%; bends P₂S₆ groups"}, {"frequency_cm-1": 275, "symmetry": "B", "area_percent_of_strongest": 28, "kinetic_energy_and_motion": "S 85%; bends P₂S₆ groups"}, {"frequency_cm-1": 275, "symmetry": "A", "area_percent_of_strongest": 30, "kinetic_energy_and_motion": "S 84%; bends P₂S₆ groups"}, {"frequency_cm-1": 311, "symmetry": "B", "area_percent_of_strongest": "<1", "kinetic_energy_and_motion": "S 66%, Ga 17%, P 16%; bends P₂S₆ groups"}, {"frequency_cm-1": 373, "symmetry": "A", "area_percent_of_strongest": 100, "kinetic_energy_and_motion": "S 82%, P 18%; stretches P–P"}, {"frequency_cm-1": 444, "symmetry": "B", "area_percent_of_strongest": "<1", "kinetic_energy_and_motion": "S 72%, P 27%; stretches P–S symmetrically"}, {"frequency_cm-1": 547, "symmetry": "A", "area_percent_of_strongest": 10, "kinetic_energy_and_motion": "P 71%, S 29%; stretches P–S"}, {"frequency_cm-1": 548, "symmetry": "B", "area_percent_of_strongest": 2, "kinetic_energy_and_motion": "P 61%, S 39%; stretches P–S antisymmetrically"}, {"frequency_cm-1": 549, "symmetry": "A", "area_percent_of_strongest": 4, "kinetic_energy_and_motion": "P 68%, S 32%; stretches P–S antisymmetrically"}, {"frequency_cm-1": 551, "symmetry": "B", "area_percent_of_strongest": 2, "kinetic_energy_and_motion": "P 62%, S 37%; stretches P–S antisymmetrically"}, {"frequency_cm-1": 553, "symmetry": "A", "area_percent_of_strongest": 3, "kinetic_energy_and_motion": "P 62%, S 38%; stretches P–S antisymmetrically"}], "optical_modes_by_where_symmetry_allows_them": {"Raman and infrared": "13A + 14B"}, "mean_electronic_permittivity": 6.57}, "ground_state": {"method": "r²SCAN+rVV10", "program": "dft", "energy_above_hull_meV_per_atom": 18, "magnetic_order": "none"}, "notes_on_the_results": {"notes": ["Its lines under 50 cm⁻¹ aren't counted among the strongest, in the shares or in the efficiencies. They lie close to the laser's own line, and their areas go nearly as the inverse square of an unsure frequency. As calculated, and in percent of the strongest line above 50 cm⁻¹, the area is under 1 at 36 cm⁻¹.", "In the vibration at 373 cm⁻¹, with the largest move of an atom taken as 0.1 Å, the first-order changes of length include +0.07 to +0.08 Å for P–S (2.03 to 2.04 Å long), +0.16 Å for P–P (2.22 Å long), −0.05 Å for Ga–S (2.50 Å long) and −0.03 to −0.02 Å for Ag–S (2.73 to 2.75 Å long).", "For the three strongest lines above 50 cm⁻¹, the sites with at least 15% of the kinetic energy are: S3 (28%), S1 (27%), S2 (26%) and P (18%) in the A line at 373 cm⁻¹; S3 (63%) and S1 (15%) in the A line at 260 cm⁻¹; S2 (49%), S3 (25%) and S1 (24%) in the A line at 194 cm⁻¹. An element's sites are numbered in the structure's order.", "With a least direct gap of only 1.65 eV in r²SCAN+rVV10, the Raman strengths are rough, and in our test a gap of 1.2 eV gave ZnO the wrong strongest line. They grow fast as a gap narrows, so any error in the gap shows in them, and a laser of 2.33 eV that is near the real gap, or above it, gives other strengths, by resonance.", "Polar modes are given at their transverse frequencies, with only the Raman area that is scattered within about 15 cm⁻¹ of those. Their longitudinal and oblique waves scatter at other frequencies, up to 582 cm⁻¹, and are left out of the lines, the total and the shares.", "The remaining notes are on the crystal's structure and ground state.", "The crystal lies 18 meV per atom above another structure of this formula, one built by analogy with a form of AgGaP₂Se₆, in space group Pbca."]}, "run_times": {"this_property": ["r²SCAN+rVV10 finite-difference Γ-point phonons with their ground state (10 atoms, 80 k-points): 90 s on 16 vCPUs (Intel Xeon).", "r²SCAN DFPT permittivity and Born charges with their ground state (10 atoms, 80 k-points, further k-points of its own for the field's response): 40 s on 16 vCPUs (Intel Xeon).", "r²SCAN DFPT Raman tensors and χ⁽²⁾ with their ground state (10 atoms, 4×4×4 k-mesh, 180-point k-mesh for the density and further k-points of its own for the field's response): 5.8 min on 16 vCPUs (Intel Xeon).", "Together these used 2.1 vCPU-hours."]}}